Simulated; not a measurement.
{"formula": "PbGe3Br8", "space_group": "R-3m", "property": "band gap", "method": {"name": "HSE06, without phonons or spin–orbit coupling, but for the values that name the coupling", "program": "dft", "known_error": "In our tests on 31 oxides and halides of Zn, Cd, Ga, In, Ge, Sn or Sb, HSE06's gap was nearly always narrower than the measured one, by 0.55 eV on average."}, "notes": ["The change that spin–orbit coupling makes to the gap is from HSE06 made self-consistent with it.", "In our tests on five halides of Tl or Pb, HSE06's gap with the coupling was 0.4 to 1.0 eV narrower than the measured one.", "Coordinates of k are in the reciprocal axes of the conventional cell."], "structure": {"cell": {"a": 8.192, "c": 19.1}, "sites": [["Pb", "3a", 0, 0, 0], ["Ge", "9e", 0.5, 0, 0], ["Br", "6c", 0, 0, 0.2503], ["Br", "18h", 0.1564, 0.8436, 0.5808]], "relaxed_in": "r²SCAN+rVV10", "starting_structure": "a calculated one from the Alexandria database"}, "values": {"band_gap_eV": 2.96, "gap_type": "indirect", "valence_top_at": "zone-boundary point k = (0, 0.5, 1)", "conduction_bottom_at": "zone-boundary point k = (0, 0, 1.5)", "least_direct_gap_eV": 3.0, "least_direct_gap_at": "zone-boundary point k = (0, 0, 1.5)", "band_gap_with_spin_orbit_eV": 2.87, "gap_type_with_spin_orbit": "direct, or nearly so", "least_direct_gap_with_spin_orbit_eV": 2.87}, "ground_state": {"method": "r²SCAN+rVV10", "program": "dft", "energy_above_hull_meV_per_atom": 33, "band_gap_eV": 2.43, "band_gap_with_spin_orbit_eV": 2.36, "magnetic_order": "none"}, "notes_on_the_results": {"notes": ["The remaining notes are on the crystal's structure and ground state.", "The crystal's relaxation began in space group C2/m with 12 atoms in the primitive cell, and ended within 0.03 Å of the higher symmetry of space group R-3m."]}, "run_times": {"this_property": ["HSE06 single point with band energies, 2 runs (12 atoms): 12 s (12 k-points, bands at 2 k-points) and 33 s (3×3×3 k-mesh, bands at 6 k-points) on 16 vCPUs (Intel Xeon).", "HSE06+SOC single point with band energies (12 atoms, 12 k-points, bands at 2 k-points): 2.3 min on 16 vCPUs (Intel Xeon).", "Together these used 49 vCPU-minutes."]}}